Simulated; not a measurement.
{"formula": "MgCoRu2C", "space_group": "P4/mmm", "property": "Bader charges", "method": {"name": "r²SCAN, with Bader's analysis of the density", "program": "our DFT code", "known_error": "In our tests on over 100 crystals, our DFT code's and VASP's mean charges of an element differed by 0.01 e in the median, and by about 0.3 e at most, in perchlorates, where our DFT code's match a calculation with all the electrons."}, "notes": ["A Bader charge is not an oxidation state: in a salt it's usually smaller, and in an alloy it also counts how the atoms share the space.", "Our own script averages the atoms' charges, and gives any maximum of the density on a bond between two like atoms of a non-metal or metalloid to those atoms.", "Electrons between the atoms, as in an electride, count as an atom's unless the density has a maximum there.", "The remaining notes are on the crystal's structure and ground state.", "r²SCAN puts the magnetic metals Cr, Fe and Co too low in energy beside many of their compounds, so one that has been made can seem unstable, most of all where that element is among its competing phases.", "r²SCAN can give a metal moments that are too large, or that the real one lacks, and can choose the wrong order."], "values": {"mean_charges_e": {"Mg": 1.61, "Co": 0.23, "Ru": -0.35, "C": -1.13}, "mean_basin_volumes_Å3": {"Mg": 5.2, "Co": 12.3, "Ru": 18.3, "C": 7.8}}, "structure": {"cell": {"a": 4.042, "c": 3.793}, "sites": [["Mg", "1a", 0, 0, 0], ["Co", "1c", 0.5, 0.5, 0], ["Ru", "2e", 0, 0.5, 0.5], ["C", "1d", 0.5, 0.5, 0.5]], "relaxed_in": "r²SCAN", "starting_structure": "a calculated one from the Alexandria database"}, "ground_state": {"method": "r²SCAN", "program": "our DFT code", "energy_above_hull_meV_per_atom": 92, "magnetic_order": "antiferromagnetic"}, "run_times": {"this_property": ["Our DFT code, r²SCAN single point with Bader charges (10 atoms, 648 k-points, spin-polarised): 95 s on 4 vCPUs (Intel Xeon)."]}}